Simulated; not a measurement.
{"formula": "BiHfTaO6", "space_group": "P-31c", "property": "electric field gradients and quadrupole couplings", "method": {"name": "r²SCAN", "program": "dft", "known_error": "In our tests on 74 crystals, 83 quadrupole couplings of various elements lay typically 10% from the measured ones, and within 25% four times in five, though small ones can be far off."}, "notes": ["The gradients are for atoms at rest. Vzz is the tensor's principal value of largest size. A coupling is the size of eQVzz/h, for the isotope's tabulated quadrupole moment Q (Stone, IAEA, INDC(NDS)-0833, 2021, and for Bi arXiv:2503.19488). The gradients are calculated with harder PAW data than usual, which can change the gradients at elements other than Bi by about a tenth.", "Spin–orbit coupling is left out, which can move the gradients at and beside Bi, Hf and Ta. In our tests it moved some heavy elements' by next to nothing, and Bi's in Bi₂Se₃ by over half.", "The remaining notes are on the crystal's structure and ground state.", "With spin–orbit coupling a gap in r²SCAN is usually too narrow, so it needn't be nearer the real one than the gap without."], "values": {"sites": {"Bi": {"Vzz_1e21_V_per_m2": -4.21, "asymmetry": 0.0, "Vzz_axis": "along c", "isotope": "209Bi", "quadrupole_coupling_size_MHz": 42.9, "highest_NQR_line_MHz": 7.16}, "Hf": {"Vzz_1e21_V_per_m2": 9.69, "asymmetry": 0.0, "isotope": "177Hf", "quadrupole_coupling_size_MHz": 790, "highest_NQR_line_MHz": 169}, "Ta": {"Vzz_1e21_V_per_m2": 8.31, "asymmetry": 0.0, "isotope": "181Ta", "quadrupole_coupling_size_MHz": 637, "highest_NQR_line_MHz": 136}, "O": {"Vzz_1e21_V_per_m2": 3.45, "asymmetry": 0.25, "isotope": "17O", "quadrupole_coupling_size_MHz": 2.13, "highest_NQR_line_MHz": 0.632}}}, "structure": {"cell": {"a": 5.396, "c": 9.802}, "sites": [["Bi", "2b", 0, 0, 0], ["Hf", "2c", "1/3", "2/3", 0.25], ["Ta", "2d", "2/3", "1/3", 0.25], ["O", "12i", 0.0123, 0.3704, 0.6392]], "relaxed_in": "r²SCAN", "starting_structure": "a calculated one from the Alexandria database"}, "ground_state": {"method": "r²SCAN", "program": "dft", "energy_above_hull_meV_per_atom": 70, "magnetic_order": "none"}, "notes_on_the_results": {"notes": ["By Löwdin's projections, Bi's p orbital along the axis of Vzz holds 0.48 electrons, and the two across it 0.47 each on average. These counts move charge from anions to cations, so they compare only between sites with like neighbours, and to about 0.03 electron. In our tests an imbalance of under 0.2 electron followed the gradient poorly.", "The remaining notes are on the crystal's structure and ground state.", "Without spin–orbit coupling, a wide gap in r²SCAN of an oxide of Bi is typically within about 10% of the measured edge of absorption."]}, "run_times": {"this_property": ["r²SCAN single point with electric field gradients (18 atoms, 196 k-points, 800 eV cutoff): 56 s on 4 vCPUs (AMD EPYC).", "r²SCAN single point (18 atoms, 196 k-points): 23 s on 4 vCPUs (AMD EPYC).", "Together these used 5.3 vCPU-minutes."]}}